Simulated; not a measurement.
{"formula": "PtS6Cl2", "space_group": "P-1", "property": "effective masses", "method": {"name": "r²SCAN+rVV10 without spin–orbit coupling or phonons, as the bare bands' conductivity masses, averaged over each edge's carriers at 300 K", "program": "The DFT code and BoltzTraP2 26.3.1", "known_error": "We have no test on the edges of a gap that may lie between d levels, whose masses depend strongly on the functional."}, "notes": ["A carrier's mass is the harmonic mean over directions.", "The distance to the next band is the least at one k-point, among the states within 0.1 eV of the edge.", "Coordinates of k are in the reciprocal axes of the conventional cell.", "The remaining notes are on the crystal's structure and ground state.", "In our tests on compounds of Rh, Ir, Pd, Pt or Au with oxygen or a halogen, the gap in r²SCAN+rVV10 was typically 30 to 50% narrower than HSE06's, which may itself be too wide."], "structure": {"cell": {"a": 4.236, "b": 7.148, "c": 7.589, "alpha": 64.69, "beta": 83.53, "gamma": 82.63}, "sites": [["Pt", "1a", 0, 0, 0], ["S", "2i", 0.0447, 0.515, 0.7426], ["S", "2i", 0.1478, 0.2356, 0.4857], ["S", "2i", 0.1495, 0.732, 0.2828], ["Cl", "2i", 0.3712, 0.8418, 0.8469]], "relaxed_in": "r²SCAN+rVV10", "starting_structure": "a calculated one from the Open Quantum Materials Database"}, "values": {"electron_mass_mₑ": 1.2, "electron_masses_by_direction_mₑ": {"at 14° from [1−1−1]": 0.55, "at 11° from [11−1]": 2.1, "at 21° from [101]": 5.9}, "electron_density_of_states_mass_mₑ": 3.7, "effective_density_of_conduction_states_at_300_K_per_cm3": 1.8e+20, "conduction_bottom_at": "near k = (0.17, 0.32, −0.12)", "distance_to_the_next_conduction_band_eV": 0.32, "hole_mass_mₑ": 1.3, "hole_masses_by_direction_mₑ": {"at 11° from [1−11]": 0.79, "at 23° from [11−1]": 1.5, "at 10° from [011]": 2.3}, "hole_density_of_states_mass_mₑ": 1.3, "effective_density_of_valence_states_at_300_K_per_cm3": 3.9e+19, "valence_top_at": "zone-boundary point k = (0.5, 0.5, 0.5)", "distance_to_the_next_valence_band_eV": 0.17}, "ground_state": {"method": "r²SCAN+rVV10", "program": "dft", "energy_above_hull_meV_per_atom": 63, "magnetic_order": "none"}, "run_times": {"this_property": ["r²SCAN+rVV10 single point with band energies, 5 runs (9 atoms, 48 k-points): from 7 s (bands at 298 k-points) to 12 s (bands at 320 k-points) on 16 vCPUs (Intel Xeon), summing to 48 s.", "r²SCAN+rVV10 single point with band energies (9 atoms, 48 k-points, bands at 1 k-point): 7 s on 4 vCPUs (Intel Xeon).", "BoltzTraP2, band interpolation and Boltzmann transport (9 atoms, 4 bands, 665 irreducible k-points): 8 s on 4 vCPUs (AMD EPYC).", "Together these used 14 vCPU-minutes."]}}